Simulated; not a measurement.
{"material": "amorphous Zr₇₀Si₃₀ oxide", "nominal_atomic_percent": {"O": 66.67, "Si": 10.0, "Zr": 23.33}, "how_its_cells_were_made": "The learned potential PET-MAD-S 1.6 cooled 6 melts of about 100 atoms (starting temperature 3900 to 4300 K) at 85 to 94 K/ps, with its pressure corrected to DFT's, to 45% of their starting temperature, and then to 300 K in a few ps. VASP, in r²SCAN+rVV10 without spin, then relaxed each glass's atoms and volume at 0 K. Springs kept the hot anions from pairing. So fast a quench leaves more disorder than a real glass has, and the composition may really crystallise or unmix.", "cell": "Number 5 of 6. One cell's values scatter about the glass's.", "atoms_in_the_cell": {"O": 66, "Si": 10, "Zr": 23}, "structure": {"method": "A learned potential's quench, last relaxed in r²SCAN+rVV10 by our DFT code.", "cubic_cell_side_angstrom": 10.659, "positions_angstrom": {"O": [[6.53, 4.96, 8.31], [9.54, 2.46, 5.09], [10.28, 3.71, 9.46], [3.47, 3.42, 10.06], [9.68, 9.71, 6.52], [5.46, 0.39, 4.03], [3.38, 8.58, 3.09], [0.55, 4.7, 4.5], [6.08, 3.06, 9.91], [2.94, 5.87, 2.81], [5.77, 2.68, 5.9], [5.3, 6.96, 2.85], [5.16, 1.34, 1.2], [8.78, 4.85, 4.18], [4.91, 9.26, 8.53], [0.33, 4.63, 7.26], [8.54, 2.16, 0.43], [5.07, 6.86, 8.88], [7.83, 7.08, 2.42], [10.26, 3.12, 2.69], [4.98, 1.56, 7.96], [1.29, 4.36, 0.61], [0.65, 7.02, 6.71], [4.72, 8.68, 0.61], [6.69, 7.33, 6.89], [6.57, 10.4, 6.9], [8.19, 1.77, 8.22], [6.51, 0.32, 9.74], [3.23, 5.94, 10.4], [0.29, 0.58, 3.21], [9.84, 5.89, 1.49], [6.55, 9.48, 2.4], [1.12, 9.82, 5.18], [3.69, 6.84, 5.13], [0.26, 8.9, 8.92], [2.05, 0.01, 8.04], [8.13, 10.38, 4.51], [2.88, 5.2, 7.52], [6.04, 5.19, 5.3], [6.58, 6.2, 0.17], [6.61, 8.27, 4.6], [2.33, 2.64, 2.64], [7.96, 4.47, 1.23], [0.47, 1.43, 6.53], [5.8, 3.35, 3.4], [8.96, 7.26, 5.13], [8.34, 3.89, 6.87], [2.78, 8.01, 7.91], [7.66, 8.99, 8.65], [8.93, 6.38, 7.76], [7.51, 1.34, 2.6], [1.81, 8.63, 0.28], [2.45, 0.09, 2.36], [0.52, 6.27, 9.31], [0.82, 1.51, 0.76], [1.2, 7.25, 4.21], [3.24, 0.17, 10.51], [8.67, 7.1, 10.44], [4.14, 9.44, 5.96], [10.51, 8.27, 2.32], [4.99, 4.32, 1.25], [3.65, 4.12, 4.95], [10.35, 1.01, 9.05], [1.79, 2.6, 8.25], [9.89, 9.86, 0.27], [3.01, 1.47, 6.01]], "Si": [[6.95, 0.12, 3.42], [8.07, 6.13, 1.05], [5.26, 3.83, 4.83], [10.54, 6.12, 7.81], [6.57, 7.92, 3.06], [6.34, 9.97, 8.49], [9.95, 3.69, 4.15], [1.39, 1.39, 2.27], [3.81, 7.05, 3.48], [1.95, 1.41, 7.2]], "Zr": [[9.94, 3.7, 0.81], [4.51, 1.64, 9.88], [1.78, 4.46, 9.2], [10.56, 7.89, 0.18], [1.06, 8.96, 7.13], [7.83, 5.6, 5.94], [10.07, 0.49, 5.03], [1.14, 10.62, 10.03], [4.32, 10.21, 1.72], [6.58, 2.88, 1.61], [10.1, 6.59, 3.57], [6.66, 2.99, 7.81], [3.54, 7.95, 9.88], [1.4, 9.12, 3.33], [9.96, 2.75, 7.73], [2.22, 5.35, 5.67], [5.07, 4.99, 9.98], [4.82, 0.65, 5.97], [4.52, 7.78, 6.86], [8.64, 0.57, 10.01], [3.0, 4.26, 1.65], [7.22, 6.93, 8.93], [7.91, 8.88, 6.09]]}}, "density": {"method": "The volume that VASP's r²SCAN+rVV10 gave after the learned potential's quench.", "known_error": "It was 4% from the measured density (root mean square) in 45 oxide glasses and dense films.", "g_per_cm3": 4.71}, "thermal_conductivity": {"method": "Calculated by the harmonic theory of Allen and Feldman, in r²SCAN+rVV10 without spin, by our plane-wave PAW DFT code. That relaxed the cell's atoms again at its volume, to 0.003 eV/Å, and found its force constants by perturbation theory, at 500 eV and Γ. They were interpolated to 4×4×4 wavevectors, with the long-ranged forces of the Born charges. A mode's diffusivity sums its couplings to the others by the heat flux, and we gave that sum's delta function a Gaussian's standard deviation of 1.2 meV, which is four spacings of the lower half of the modes. The modes have Bose–Einstein statistics, and the structure is frozen at every temperature. Anharmonicity, the long free paths of sound waves, any electrons' heat and a film's interfaces are left out.", "known_error": "It usually reads low, and it failed its check on films. For about 55 bulk oxide glasses at room temperature, it gave a median 0.8 of the measured value, and 0.65 to 1.1 for eight in ten. About a quarter of those were measured as diffusivities, which we multiplied by our own heat capacities. For 19 oxide and nitride films the median was 0.8 too, but that range was 0.5 to 1.6, and it predicted the changes between one laboratory's films no better than assuming none. In–Zn and In–Ga–Zn oxides read 0.45 to 0.75, and no oxide of Hf or Zr could be checked. Other temperatures are nearly unchecked, and the cold values can be much lower still, as Si₃N₄'s was at 100 K.", "at_300_k_w_per_m_k": 0.951, "along_x_y_and_z_at_300_k_w_per_m_k": [0.935, 1.01, 0.911], "by_temperature_w_per_m_k": {"100 K": 0.457, "150 K": 0.648, "200 K": 0.785, "250 K": 0.882, "300 K": 0.951, "400 K": 1.04, "500 K": 1.09, "600 K": 1.12}}, "dielectric_response": {"method": "Perturbation theory in r²SCAN+rVV10 by our DFT code, on a shifted 2×2×2 mesh, with the ions' part from the harmonic modes at Γ. One soft mode can dominate that part in a cell.", "known_error": "These weren't themselves checked against measurements. In 356 oxide cells both constants were a median 2% above those of a method in VASP, whose static constant erred by about 25% against measured oxides. That one was 1.6 to 1.8 times too high for five of nine films with much La or Zr, and only 0.4 to 0.6 of the four highest measured constants, those of Nb₂O₅, SrTa₂O₆, LaLuO₃ and a bismuth borate.", "electronic_dielectric_constant": 4.03, "static_dielectric_constant": 16.3, "mean_born_charges_e": {"O": -2.3, "Si": 3.65, "Zr": 5.01}}, "run_times": ["r²SCAN+rVV10 relaxation, perturbation theory with a field and Allen–Feldman sums in our DFT code (99 atoms): 504 s on 16 vCPUs (AMD EPYC)."]}